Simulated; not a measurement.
{"formula": "Zr2InN", "space_group": "R-3m", "property": "electric field gradients and quadrupole couplings", "method": {"name": "r²SCAN", "program": "dft", "known_error": "In our tests on 74 crystals, 83 quadrupole couplings of various elements lay typically 10% from the measured ones, and within 25% four times in five, though small ones can be far off."}, "notes": ["The gradients are for atoms at rest. Vzz is the tensor's principal value of largest size. A coupling is the size of eQVzz/h, for the isotope's tabulated quadrupole moment Q (Stone, IAEA, INDC(NDS)-0833, 2021).", "Spin–orbit coupling is left out, which can move the gradients at and beside In. In our tests it moved some heavy elements' by next to nothing, and Bi's in Bi₂Se₃ by over half."], "caution": "Some of these results are doubtful; see the notes after them.", "structure": {"cell": {"a": 3.283, "c": 22.471}, "sites": [["Zr", "6c", 0, 0, 0.2226], ["In", "3a", 0, 0, 0], ["N", "3b", 0, 0, 0.5]], "relaxed_in": "r²SCAN", "starting_structure": "a calculated one from the Alexandria database"}, "values": {"sites": {"Zr": {"Vzz_1e21_V_per_m2": 2.55, "asymmetry": 0.0, "isotope": "91Zr", "quadrupole_coupling_size_MHz": 10.9, "highest_NQR_line_MHz": 3.26}, "In": {"Vzz_1e21_V_per_m2": -26.6, "asymmetry": 0.0, "Vzz_axis": "along c", "isotope": "115In", "quadrupole_coupling_size_MHz": 497, "highest_NQR_line_MHz": 82.8}, "N": {"Vzz_1e21_V_per_m2": -0.05, "asymmetry": 0.0, "isotope": "14N", "quadrupole_coupling_size_MHz": 0.023, "highest_NQR_line_MHz": 0.017}}}, "ground_state": {"method": "r²SCAN", "program": "dft", "energy_above_hull_meV_per_atom": 37, "magnetic_order": "none"}, "notes_on_the_results": {"notes": ["By Löwdin's projections, In's p orbital along the axis of Vzz holds 1.07 electrons, and the two across it 0.64 each on average. These counts move charge from anions to cations, so they compare only between sites with like neighbours, and to about 0.03 electron. In our tests such counts followed large changes of a gradient, but not always those of about 10%.", "At Zr and N, a coarser mesh of k-points may change the gradient by up to a quarter, or by 0.04 × 10²¹ V/m² where it is small.", "The remaining notes are on the crystal's structure and ground state.", "The crystal lies 37 meV per atom above another structure of this formula, one from the Materials Project in space group P6_3/mmc."]}, "run_times": {"this_property": ["r²SCAN single point with electric field gradients (4 atoms, 15,125 k-points): 16 s on 16 vCPUs (AMD EPYC).", "r²SCAN single point with electric field gradients (4 atoms, 6,272 k-points): 22 s on 4 vCPUs (AMD EPYC).", "r²SCAN single point (4 atoms, 3,200 k-points): 24 s on 4 vCPUs (AMD EPYC).", "Together these used 7.3 vCPU-minutes."]}}